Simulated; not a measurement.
{"formula": "LaTmS3", "space_group": "P2_1/m", "property": "Bader charges", "method": {"name": "r²SCAN, with Bader's analysis of the density", "program": "our DFT code", "known_error": "In our tests on ten compounds of lanthanides with 4f in the core, our DFT code's charge on the lanthanide was 0.03 to 0.08 e higher than VASP's, and no other element's differed by more."}, "notes": ["Sites are numbered by element in the order of the structure's list, and are given only where an element's atoms differ by 0.05 e or more.", "A Bader charge is not an oxidation state: in a salt it's usually smaller, and in an alloy it also counts how the atoms share the space.", "Our own script averages the atoms' charges, and gives any maximum of the density on a bond between two like atoms of a non-metal or metalloid to those atoms.", "The remaining notes are on the crystal's structure and ground state.", "A real form can lie above another if it is made at high pressure or temperature. DFT can also misrank two forms, as r²SCAN puts rutile above anatase, and hcp Co above bcc.", "Tm is calculated as trivalent, with its 4f electrons held in the core, so their moment and levels are left out. Its PAW file is pslibrary's, regenerated with an added f projector that was set by agreement with VASP.", "Tm's empty 4f level may really lie below the conduction band, and narrow the gap."], "structure": {"cell": {"a": 11.059, "b": 3.995, "c": 21.567, "beta": 101.27}, "sites": [["La", "2e", 0.0912, 0.25, 0.3656], ["La", "2e", 0.2, 0.25, 0.0359], ["La", "2e", 0.3098, 0.25, 0.2339], ["La", "2e", 0.699, 0.25, 0.2654], ["Tm", "2e", 0.028, 0.25, 0.8497], ["Tm", "2e", 0.1828, 0.25, 0.5465], ["Tm", "2e", 0.4472, 0.25, 0.9168], ["Tm", "2e", 0.5219, 0.25, 0.5867], ["S", "2e", 0.0349, 0.25, 0.2296], ["S", "2e", 0.1253, 0.25, 0.6618], ["S", "2e", 0.2535, 0.25, 0.8262], ["S", "2e", 0.3659, 0.25, 0.4648], ["S", "2e", 0.4564, 0.25, 0.1342], ["S", "2e", 0.4922, 0.25, 0.7192], ["S", "2e", 0.6414, 0.25, 0.0138], ["S", "2e", 0.6566, 0.25, 0.4022], ["S", "2e", 0.7463, 0.25, 0.6716], ["S", "2e", 0.7954, 0.25, 0.8648], ["S", "2e", 0.9127, 0.25, 0.534], ["S", "2e", 0.9424, 0.25, 0.058]], "relaxed_in": "r²SCAN", "starting_structure": "a calculated one from the Materials Project"}, "values": {"mean_charges_e": {"La": 1.93, "Tm": 1.98, "S": -1.3}, "charges_of_unlike_sites_e": {"S1": -1.28, "S2": -1.3, "S3": -1.31, "S4": -1.32, "S5": -1.28, "S6": -1.28, "S7": -1.35, "S8": -1.34, "S9": -1.28, "S10": -1.29, "S11": -1.31, "S12": -1.32}, "mean_basin_volumes_Å3": {"La": 20.4, "Tm": 14.5, "S": 27.3}}, "ground_state": {"method": "r²SCAN", "program": "our DFT code", "energy_above_hull_meV_per_atom": 6, "magnetic_order_without_4f_moments": "none"}, "notes_on_the_results": {"notes": ["The remaining notes are on the crystal's structure and ground state.", "The crystal lies 6 meV per atom above another structure of this formula, a measured one (COD 4001294) in space group Pnma.", "At its size, the gap in r²SCAN is typically 20 to 40% too narrow, by our tests, and can be under half the real one."]}, "run_times": {"this_property": ["Our DFT code, r²SCAN single point with Bader charges (40 atoms, 48 k-points): 40 s on 16 vCPUs (AMD EPYC)."]}}